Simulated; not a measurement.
{"formula": "InGa4Sb5", "space_group": "R3m", "property": "Seebeck coefficient against doping and temperature", "of": {"carriers": "electrons"}, "method": {"name": "Boltzmann equation at a constant relaxation time, on HSE06's bands with spin–orbit coupling, as our own script fitted them to its levels and r²SCAN's", "program": "The DFT code and BoltzTraP2 26.3.1", "known_error": "In our tests on five undoped semimetals at 300 K, it had the wrong sign in two, and missed the measured coefficients by 8 to 79 μV/K, while it gave another, Fe₂VAl, a false gap of about 1 eV. In later tests with the DFT code on ScAs and WSi₂, whose bands overlap by over 1 eV, it had the right signs, and missed their small coefficients by up to 7 μV/K. In our tests on 16 doped crystals with gaps under 1 eV in r²SCAN, it missed 66 measured coefficients by 20 μV/K in the median, and nine in ten by under 70."}, "notes": ["BoltzTraP2 interpolated the bands from 118 k-points that symmetry leaves distinct, and misses further points near the edges by about 7 meV.", "The undoped values hang on the gap, and the coefficient above all on the assumption that electrons and holes have the same relaxation time. At 300 K they hold only for a perfect crystal, since a real one's defects can outnumber so few carriers.", "Each mass is that of one parabolic band with as many electrons and the same conductivity or Seebeck coefficient. Those are of the electrons alone, and count the undoped crystal's own among them.", "The values without an axis are for grains of all orientations side by side.", "While one sign of carrier conducts, the coefficient depends on how the relaxation time changes with energy, and not on its length. The second set of values has scattering in proportion to the density of states, which in doped crystals missed measurements by more, nearly always falling short, and sometimes had the wrong sign.", "Doping only moves the Fermi level in the static crystal's bands, which is crude at 10²¹ per cm³. Phonon drag and polarons are left out, and whether the crystal can be so doped or so heated isn't calculated.", "The remaining notes are on the crystal's structure and ground state.", "With spin–orbit coupling a gap in r²SCAN+rVV10 is usually too narrow, so it needn't be nearer the real one than the gap without."], "caution": "Some of these results are doubtful; see the notes after them.", "structure": {"cell": {"a": 4.373, "c": 53.734}, "sites": [["In", "3a", 0, 0, 0], ["Ga", "3a", 0, 0, 0.1988], ["Ga", "3a", 0, 0, 0.4017], ["Ga", "3a", 0, 0, 0.5973], ["Ga", "3a", 0, 0, 0.8002], ["Sb", "3a", 0, 0, 0.0523], ["Sb", "3a", 0, 0, 0.248], ["Sb", "3a", 0, 0, 0.4509], ["Sb", "3a", 0, 0, 0.6463], ["Sb", "3a", 0, 0, 0.8495]], "relaxed_in": "r²SCAN+rVV10", "starting_structure": "a calculated one from the Materials Project"}, "values": {"net_doping_per_cm3": [1e+18, 1e+19, 1e+20, 1e+21], "seebeck_coefficient_microvolt_per_K": {"300 K": [-100, -85, -64, null], "600 K": [-221, -164, -116, null], "900 K": [-229, -244, -161, null]}, "seebeck_coefficient_with_scattering_by_density_of_states_microvolt_per_K": {"300 K": [-46, 68, 1, null], "600 K": [-109, 24, 8, null], "900 K": [-130, -32, 18, null]}, "seebeck_coefficient_by_axis_microvolt_per_K": {"a": {"300 K": [-103, -96, -57, null], "600 K": [-232, -172, -107, null], "900 K": [-223, -246, -154, null]}, "c": {"300 K": [-92, -32, -99, null], "600 K": [-190, -127, -155, null], "900 K": [-251, -237, -190, null]}}, "conductivity_over_relaxation_time_1e18_per_ohm_m_s": {"300 K": [0.67, 3.0, 19, null], "600 K": [0.49, 2.8, 18, null], "900 K": [0.74, 2.4, 17, null]}, "conductivity_over_relaxation_time_by_axis_1e18_per_ohm_m_s": {"a": {"300 K": [0.7, 3.7, 23, null], "600 K": [0.54, 3.4, 22, null], "900 K": [0.88, 3.0, 21, null]}, "c": {"300 K": [0.6, 1.5, 10, null], "600 K": [0.38, 1.5, 10, null], "900 K": [0.45, 1.4, 11, null]}}, "undoped_seebeck_coefficient_microvolt_per_K": {"300 K": -312, "600 K": -196, "900 K": -190}, "undoped_seebeck_coefficient_with_scattering_by_density_of_states_microvolt_per_K": {"300 K": -407, "600 K": -207, "900 K": -148}, "undoped_seebeck_coefficient_by_axis_microvolt_per_K": {"a": {"300 K": -263, "600 K": -178, "900 K": -178}, "c": {"300 K": -445, "600 K": -256, "900 K": -238}}, "undoped_conductivity_over_relaxation_time_1e18_per_ohm_m_s": {"300 K": 0.0061, "600 K": 0.16, "900 K": 0.62}, "undoped_conductivity_over_relaxation_time_by_axis_1e18_per_ohm_m_s": {"a": {"300 K": 0.0067, "600 K": 0.18, "900 K": 0.75}, "c": {"300 K": 0.0049, "600 K": 0.12, "900 K": 0.37}}, "undoped_carriers_of_each_sign_per_cm3": {"300 K": 6500000000000000.0, "600 K": 2.7e+17, "900 K": 1.7e+18}, "fermi_level_above_the_conduction_band_bottom_eV": {"300 K": [0.1, 0.24, 0.44, null], "600 K": [0.04, 0.2, 0.41, null], "900 K": [0.0, 0.14, 0.38, null]}, "conductivity_mass_in_electron_masses": {"300 K": [0.042, 0.094, 0.15, null], "600 K": [0.062, 0.1, 0.15, null], "900 K": [0.098, 0.12, 0.16, null]}, "seebeck_mass_in_electron_masses": {"300 K": [0.036, 0.14, 0.47, null], "600 K": [0.064, 0.16, 0.47, null], "900 K": [0.16, 0.23, 0.49, null]}, "highest_power_factor_over_relaxation_time_1e10_W_per_m_K2_s": {"300 K": 9.0, "600 K": 30, "900 K": 57}, "doping_at_that_power_factor_per_cm3": {"300 K": 2e+20, "600 K": 2e+20, "900 K": 2e+20}, "seebeck_coefficient_at_that_power_factor_microvolt_per_K": {"300 K": -54, "600 K": -94, "900 K": -123}, "with_a_coefficient_of_at_least_100_microvolt_per_K": {"highest_power_factor_over_relaxation_time_1e10_W_per_m_K2_s": {"300 K": 0.68, "600 K": 29}, "doping_at_that_power_factor_per_cm3": {"300 K": 7e+17, "600 K": 2e+20}, "seebeck_coefficient_at_that_power_factor_microvolt_per_K": {"300 K": -119, "600 K": -101}}, "gap_of_these_bands_eV": 0.24}, "ground_state": {"method": "r²SCAN+rVV10", "program": "dft", "energy_above_hull_meV_per_atom": 15, "magnetic_order": "none"}, "notes_on_the_results": {"notes": ["The bands are r²SCAN's, corrected by a fit to HSE06's own levels at 46 k-points. Near the edges the fit misses a point that is left out of it by about 14 meV, on average.", "The bands have a gap of 0.24 eV, against next to no gap or overlap in r²SCAN with spin–orbit coupling. HSE06 was made self-consistent on a thin k-mesh, which can widen a narrow gap by about 0.05 eV.", "Within 0.3 eV of their bottom, the conduction bands have minima at Γ (one valley), at the zone-boundary point k = (0, 0, 1.5) (one valley, in one spin–orbit branch, 0.23 eV higher) and at Γ (one valley, 0.24 eV higher). Here k is in the reciprocal axes of the conventional cell. Valleys with a barrier of under 15 meV between them count as one. Where the coupling parts the spins, a valley that is named for a point may lie beside it.", "The undoped crystal's own electrons and holes change the coefficient by 10 μV/K or more up to 10¹⁸ per cm³ at 600 K and up to 10¹⁸ at 900 K, and the second set's often at heavier doping and lower temperature too. Those values hang on the gap, and on giving electrons and holes the same relaxation time.", "A null Seebeck coefficient at one doping is where the Fermi level would lie over 0.5 eV beyond the gap, which wasn't calculated.", "The highest power factor is sought among the dopings of 10¹⁷ to 10²¹ per cm³ that give the coefficient the carriers' own sign, and leave the Fermi level within 0.5 eV of the gap. At 300, 600 and 900 K it is still rising at one of those limits. At 300 and 600 K its coefficient is under 100 μV/K in size, so the carriers' own conduction of heat would leave a poor thermoelectric.", "The remaining notes are on the crystal's structure and ground state.", "In r²SCAN+rVV10, a gap as narrow as this crystal's is often half the real one, or less."]}, "run_times": {"this_property": ["r²SCAN single point, 2 runs (10 atoms): 9 s (49 k-points) and 15 s (169 k-points) on 4 vCPUs (AMD EPYC).", "r²SCAN single point with band energies, 3 runs (10 atoms, 100 k-points): from 15 s (bands at 3 k-points) to 29 s (bands at 55 k-points) on 4 vCPUs (AMD EPYC), summing to 62 s.", "r²SCAN+SOC single point with band energies, 6 runs (10 atoms, 100 k-points): from 12 s (bands at 4 k-points) to 43 s (bands at 75 k-points) on 16 vCPUs (AMD EPYC), summing to 2.3 min.", "Gaussian-process model of a hybrid's correction to the bands, 4 runs: 2 s each on 4 vCPUs (AMD EPYC), summing to 8 s.", "HSE06+SOC single point with band energies, 3 runs (10 atoms, 16 k-points, light settings): from 4.4 min (bands at 12 k-points) to 7.4 min (bands at 18 k-points) on 16 vCPUs (AMD EPYC), summing to 17 min.", "BoltzTraP2, band interpolation and Boltzmann transport (10 atoms, 20 bands, 118 irreducible k-points): 12 s on 4 vCPUs (AMD EPYC).", "BoltzTraP2, band interpolation and search for valleys (10 atoms, 20 bands, 118 irreducible k-points): 13 s on 4 vCPUs (AMD EPYC).", "Together these used 5.3 vCPU-hours."]}}